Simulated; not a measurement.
{"formula": "Ta4AlC3", "space_group": "P6_3/mmc", "property": "surface energy and work function", "of": {"face": "(1 0 -1 1)", "terminations": ["TaAl (out of TaAlC), with Ta at 0.61 Å, C at 0.78 Å, TaC (out of Ta2C) at 1.08 Å and C at 1.36 Å beneath it as cut", "Ta (out of Ta2C), with Ta at 0.57 Å, C (out of TaAlC) at 1.02 Å and C at 1.31 Å beneath it as cut"]}, "method": {"name": "r²SCAN on a slab", "program": "dft", "known_error": "In our r²SCAN tests, work functions were 0.2 eV too low on average and up to 0.7 (37 faces of 16 crystals), and five elements' mean surface energies within 21% of measurement; compounds' are untested."}, "notes": ["The surface stress is rough: in our test on one face of a metal, it went from 0.8 to 1.9 N/m with the mesh and the thickness.", "The cut isn't flat, but goes round some atoms.", "The cut breaks 36.6 Ta–Ta (3.09 to 3.23 Å), 15.7 Ta–C (2.15 to 2.25 Å), 6.5 Ta–Al (2.86 Å) and 5.2 Al–Al (3.09 Å) bonds per nm², for the two new faces together.", "The slab's two sides differ, so its energy and stress are their means, and any pair of numbers is in the order of the terminations.", "The slab is bare and stoichiometric. A learned potential (PET-OMat) chose its cut and starting positions, from which r²SCAN relaxed it, with its middle held. A reconstruction may have been missed, and no other thickness was tried.", "The values leave out spin–orbit coupling.", "The remaining notes are on the crystal's structure and ground state.", "A crystal with this formula and space group has been made, but this one began from another, predicted structure, and needn't have the same arrangement of atoms."], "structure": {"cell": {"a": 3.089, "c": 24.616}, "sites": [["Ta", "4f", "1/3", "2/3", 0.0547], ["Ta", "4f", "1/3", "2/3", 0.6593], ["Al", "2c", "1/3", "2/3", 0.25], ["C", "2a", 0, 0, 0], ["C", "4e", 0, 0, 0.1104]], "relaxed_in": "r²SCAN", "starting_structure": "a calculated one from the Open Quantum Materials Database", "slab": {"atoms": 64, "thickness_A": 10.6, "surface_cell": {"a": 3.09, "b": 24.81, "gamma": 86.4}}}, "values": {"mean_surface_energy_J_per_m2": 2.53, "work_function_eV": [4.08, 3.95], "mean_tensile_surface_stress_averaged_over_directions_N_per_m": 2.0, "outer_atoms_move_out_from_slab_middle_A": [{"Al": -0.15, "Ta": -0.26}, {"Ta": -0.23}]}, "ground_state": {"method": "r²SCAN", "program": "dft", "energy_above_hull_meV_per_atom": 76, "magnetic_order": "none"}, "notes_on_the_results": {"notes": ["The remaining notes are on the crystal's structure and ground state.", "Another structure of this formula, a measured one (COD 4307746) in space group P6_3/mmc too but with its atoms arranged differently, lies 73 meV per atom below the crystal."]}, "run_times": {"this_property": ["The learned potential PET-OMat, first guess at the structure, which DFT may not use (16 atoms): 9 s on 4 vCPUs (AMD EPYC).", "The learned potential PET-OMat, screening and relaxations of candidate slabs, 4 runs: from 36 s (at most 112 atoms, 1 face) to 2.8 min (at most 112 atoms, 12 faces) on 16 vCPUs, summing to 5.7 min.", "r²SCAN relaxation in a fixed cell, 3 runs (cell with vacuum): from 10 s (16 atoms, 144 k-points, 4 steps) to 4.2 min (64 atoms, 24 k-points, 5 steps) on 16 vCPUs, summing to 6.5 min.", "r²SCAN single point, 6 runs: from 13 s (16 atoms, 972 k-points) to 3.9 min (64 atoms, 54 k-points, cell with vacuum) on 16 vCPUs (Intel Xeon), summing to 8.2 min.", "Together these used 5.5 vCPU-hours.", "These runs were for 3 cuts of its faces together."]}}